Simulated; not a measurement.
{"formula": "ZnO", "space_group": "P6_3mc", "property": "electric field gradients and quadrupole couplings", "method": {"name": "r²SCAN", "program": "dft", "known_error": "In our tests on 74 crystals, 83 quadrupole couplings of various elements lay typically 10% from the measured ones, and within 25% four times in five, though small ones can be far off."}, "notes": ["The gradients are for atoms at rest. Vzz is the tensor's principal value of largest size. A coupling is the size of eQVzz/h, for the isotope's tabulated quadrupole moment Q (Stone, IAEA, INDC(NDS)-0833, 2021). A site's number counts its element's sites in the structure's order.", "The remaining notes are on the crystal's structure and ground state.", "A crystal with this formula and space group has been made, but this one began from another, predicted structure, and needn't have the same arrangement of atoms.", "The gap of an oxide of Zn, Cd, In or tetravalent Sn in r²SCAN is often half the real one."], "values": {"sites": {"Zn1": {"Vzz_1e21_V_per_m2": 0.3, "asymmetry": 0.0, "Vzz_axis": "along c (towards a neighbouring O)", "isotope": "67Zn", "quadrupole_coupling_size_MHz": 0.887, "highest_NQR_line_MHz": 0.266}, "Zn2": {"Vzz_1e21_V_per_m2": 0.116, "asymmetry": 0.0, "Vzz_axis": "along c (towards a neighbouring O)", "isotope": "67Zn", "quadrupole_coupling_size_MHz": 0.344, "highest_NQR_line_MHz": 0.103}, "O1": {"Vzz_1e21_V_per_m2": -0.053, "asymmetry": 0.0, "isotope": "17O", "quadrupole_coupling_size_MHz": 0.033, "highest_NQR_line_MHz": 0.01}, "O2": {"Vzz_1e21_V_per_m2": -0.054, "asymmetry": 0.0, "isotope": "17O", "quadrupole_coupling_size_MHz": 0.033, "highest_NQR_line_MHz": 0.01}}}, "structure": {"cell": {"a": 3.226, "c": 10.473}, "sites": [["Zn", "2a", 0, 0, 0], ["Zn", "2b", "1/3", "2/3", 0.2502], ["O", "2a", 0, 0, 0.1887], ["O", "2b", "1/3", "2/3", 0.4385]], "relaxed_in": "r²SCAN", "starting_structure": "a calculated one from the Open Quantum Materials Database"}, "ground_state": {"method": "r²SCAN", "program": "dft", "energy_above_hull_meV_per_atom": 0, "magnetic_order": "none"}, "run_times": {"this_property": ["r²SCAN single point with electric field gradients (8 atoms, 576 k-points): 9 s on 4 vCPUs (AMD EPYC)."]}}